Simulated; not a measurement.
{"material": "GaS on ZrSe₂", "family": "stacked monolayers of unlike semiconductors", "design": {"first": "ZrSe2", "second": "GaS"}, "what": "The band offsets of one monolayer on another. The barrier for an electron is the second sheet's conduction edge less the first's, and for a hole the first's valence edge less the second's. Where a sheet's two faces are of different elements, the one named last faces the other sheet. A polar sheet's free structure may be given either way up. No sheet's stability was tested. Structures are Cartesian, in Å.", "method": "Each free sheet is relaxed in r²SCAN+rVV10 within its structure type, after a rough relaxation in PBEsol. Its band edges against the vacuum are HSE06's, with r²SCAN's shift by spin–orbit coupling. A slightly strained common cell, relaxed in r²SCAN+rVV10, adds the dipole that joining makes. It stands for a twisted or incommensurate stack, on which the spacing and binding depend. The sheets' mixing of states and screening of each other are left out, as are excitons, and an alloy is one ordered cell. All is in VASP, without spin polarisation.", "check_against_measurements": {"summary": "No barrier for electrons was scored against a measurement in this family. Five between dichalcogenides of Mo, W or Pt were missed by 0.07 eV on average (Baranowski 2017, Li 2021, Catanzaro 2023, Zhao 2024, Zhang 2025). The one that was found for another sheet, from MoS₂ into BN, is converted from two measurements for holes that disagree (Xing 2020, Huberich 2026), and the calculation is 1.3 eV under their mean. The barrier for holes failed its check, mostly through doubtful measurements that it missed by up to 2.8 eV, as from WSe₂ into SnS₂ (Zribi 2019). It was 0.4 to 0.5 eV too small into BN from three dichalcogenides (Ulstrup 2019, Sushko 2020, Magorrian 2022), and 0.4 too large from MoSe₂ into PbI₂ (Xiao 2020). From WS₂ into GaS it is 0.97 eV, against 0.58 for stoichiometric GaS and 0.92 for a sulphur-poor film (Lu 2021). The least change below is a guess from those misses. No binding energy was checked.", "properties": {"barrier for electrons": {"bar": "unchecked", "least_change_taken_as_resolved": "0.6 eV"}}, "failed": {"barrier for holes": "an error in a change of 1.12 eV, against a bar of 0.35 and 1.07 for predicting no change, mostly through three doubtful measurements among nine"}}, "first": {"name": "ZrSe2", "formula": "ZrSe2", "structure_type": "octahedra, like CdI₂", "edges_against_the_facing_vacuum_eV": {"r2SCAN": {"valence": -5.984, "conduction": -5.126}, "HSE06": {"valence": -6.212, "conduction": -4.981}, "HSE06_with_spin_orbit_shift": {"valence": -6.053, "conduction": -4.978}}, "edges_in_this_cell's_zone": ["Γ", "M"], "gap_eV": 1.075, "least_direct_gap_eV": 1.757, "vacuum_rise_from_far_to_facing_side_eV": -0.0, "before_relaxing": {"symbols": ["Se", "Zr", "Se"], "cell": [[3.8896, 0.0, 0.0], [-1.9448, 3.368492, 0.0], [0.0, 0.0, 17.069465]], "positions": [[0.0, 2.245662, 7.0], [0.0, 0.0, 8.534733], [1.9448, 1.122831, 10.069465]]}, "relaxed": {"symbols": ["Se", "Zr", "Se"], "cell": [[3.796468, 0.0, 0.0], [-1.898234, 3.287837, 0.0], [0.0, 0.0, 17.132523]], "positions": [[-0.0, 2.191892, 7.0], [-0.0, 0.0, 8.566262], [1.898234, 1.095946, 10.132523]]}}, "second": {"name": "GaS", "formula": "GaS", "structure_type": "like GaSe, with pairs of bonded cations", "edges_against_the_facing_vacuum_eV": {"r2SCAN": {"valence": -6.477, "conduction": -3.628}, "HSE06": {"valence": -6.811, "conduction": -3.51}, "HSE06_with_spin_orbit_shift": {"valence": -6.807, "conduction": -3.509}}, "edges_in_this_cell's_zone": ["0.34 Å⁻¹ from Γ", "M"], "gap_eV": 3.297, "least_direct_gap_eV": 3.82, "vacuum_rise_from_far_to_facing_side_eV": 0.0, "before_relaxing": {"symbols": ["S", "Ga", "Ga", "S"], "cell": [[3.4958, 0.0, 0.0], [-1.7479, 3.027452, 0.0], [0.0, 0.0, 18.517846]], "positions": [[0.0, 2.018301, 7.0], [0.0, 0.0, 8.038923], [0.0, 0.0, 10.478923], [0.0, 2.018301, 11.517846]]}, "relaxed": {"symbols": ["S", "Ga", "Ga", "S"], "cell": [[3.574396, 0.0, 0.0], [-1.787198, 3.095518, 0.0], [0.0, 0.0, 18.595889]], "positions": [[-0.0, 2.063679, 7.0], [-0.0, 0.0, 8.078039], [-0.0, 0.0, 10.51785], [-0.0, 2.063679, 11.595889]]}}, "alignment": "type I, with both carriers lowest in ZrSe₂", "barriers_from_first_into_second_eV": {"electron": 1.377, "hole": 0.845}, "stack": {"principal_strains": [[-0.01, -0.01], [0.0103, 0.0103]], "spacing_A": 3.469, "rigid_binding_meV_per_A2": 13.13, "rise_of_second_sheet_by_the_dipole_eV": -0.091, "before_relaxing": {"symbols": ["Se", "Zr", "Se", "Se", "Zr", "Se", "Se", "Zr", "Se", "Se", "Zr", "Se", "Se", "Zr", "Se", "Se", "Zr", "Se", "Se", "Zr", "Se", "Se", "Zr", "Se", "Se", "Zr", "Se", "Se", "Zr", "Se", "Se", "Zr", "Se", "Se", "Zr", "Se", "S", "Ga", "Ga", "S", "S", "Ga", "Ga", "S", "S", "Ga", "Ga", "S", "S", "Ga", "Ga", "S", "S", "Ga", "Ga", "S", "S", "Ga", "Ga", "S", "S", "Ga", "Ga", "S", "S", "Ga", "Ga", "S", "S", "Ga", "Ga", "S", "S", "Ga", "Ga", "S", "S", "Ga", "Ga", "S", "S", "Ga", "Ga", "S", "S", "Ga", "Ga", "S"], "cell": [[13.020176, 0.0, 0.0], [-6.510087, 11.275804, 0.0], [0.0, 0.0, 25.067412]], "positions": [[-1.085014, 9.396504, 7.0], [-3.255044, 9.396504, 8.566262], [-2.170029, 7.517203, 10.132523], [-1.085014, 5.637902, 7.0], [-3.255044, 5.637902, 8.566262], [-2.170029, 3.758601, 10.132523], [2.17003, 7.517203, 7.0], [0.0, 7.517203, 8.566262], [1.085015, 5.637902, 10.132523], [5.425074, 9.396504, 7.0], [3.255044, 9.396504, 8.566262], [4.340059, 7.517203, 10.132523], [2.17003, 3.758601, 7.0], [0.0, 3.758601, 8.566262], [1.085015, 1.879301, 10.132523], [5.425074, 5.637902, 7.0], [3.255044, 5.637902, 8.566262], [4.340059, 3.758601, 10.132523], [-4.340058, 7.517203, 7.0], [6.510088, 7.517203, 8.566262], [7.595103, 5.637902, 10.132523], [2.17003, 0.0, 7.0], [0.0, 0.0, 8.566262], [-5.425073, 9.396504, 10.132523], [5.425074, 1.879301, 7.0], [3.255044, 1.879301, 8.566262], [4.340059, -0.0, 10.132523], [8.680118, 3.758601, 7.0], [6.510088, 3.758601, 8.566262], [7.595103, 1.879301, 10.132523], [8.680118, 0.0, 7.0], [6.510088, 0.0, 8.566262], [1.085015, 9.396504, 10.132523], [-1.085014, 1.879301, 7.0], [9.765132, 1.879301, 8.566262], [10.850147, -0.0, 10.132523], [9.323968, 1.326493, 18.067412], [10.826296, 2.772109, 16.989373], [10.826296, 2.772109, 14.549562], [9.323968, 1.326493, 13.471523], [6.820088, 3.928601, 18.067412], [8.322416, 5.374217, 16.989373], [8.322416, 5.374217, 14.549562], [6.820088, 3.928601, 13.471523], [5.818536, 0.459123, 18.067412], [7.320864, 1.904739, 16.989373], [7.320864, 1.904739, 14.549562], [5.818536, 0.459123, 13.471523], [4.316208, 6.53071, 18.067412], [5.818536, 7.976326, 16.989373], [5.818536, 7.976326, 14.549562], [4.316208, 6.53071, 13.471523], [3.314656, 3.061232, 18.067412], [4.816984, 4.506848, 16.989373], [4.816984, 4.506848, 14.549562], [3.314656, 3.061232, 13.471523], [-4.196984, 10.867558, 18.067412], [3.815432, 1.03737, 16.989373], [3.815432, 1.03737, 14.549562], [-4.196984, 10.867558, 13.471523], [1.812328, 9.132819, 18.067412], [3.314656, 10.578435, 16.989373], [3.314656, 10.578435, 14.549562], [1.812328, 9.132819, 13.471523], [0.810776, 5.66334, 18.067412], [2.313104, 7.108956, 16.989373], [2.313104, 7.108956, 14.549562], [0.810776, 5.66334, 13.471523], [-0.190776, 2.193862, 18.067412], [1.311552, 3.639478, 16.989373], [1.311552, 3.639478, 14.549562], [-0.190776, 2.193862, 13.471523], [5.31776, 10.000188, 18.067412], [0.31, 0.17, 16.989373], [0.31, 0.17, 14.549562], [5.31776, 10.000188, 13.471523], [-1.693104, 8.265449, 18.067412], [-0.190776, 9.711065, 16.989373], [-0.190776, 9.711065, 14.549562], [-1.693104, 8.265449, 13.471523], [10.32552, 4.795971, 18.067412], [-1.192328, 6.241587, 16.989373], [-1.192328, 6.241587, 14.549562], [10.32552, 4.795971, 13.471523], [7.82164, 7.398079, 18.067412], [-3.696208, 8.843696, 16.989373], [-3.696208, 8.843696, 14.549562], [7.82164, 7.398079, 13.471523]]}, "relaxed": {"symbols": ["Se", "Zr", "Se", "Se", "Zr", "Se", "Se", "Zr", "Se", "Se", "Zr", "Se", "Se", "Zr", "Se", "Se", "Zr", "Se", "Se", "Zr", "Se", "Se", "Zr", "Se", "Se", "Zr", "Se", "Se", "Zr", "Se", "Se", "Zr", "Se", "Se", "Zr", "Se", "S", "Ga", "Ga", "S", "S", "Ga", "Ga", "S", "S", "Ga", "Ga", "S", "S", "Ga", "Ga", "S", "S", "Ga", "Ga", "S", "S", "Ga", "Ga", "S", "S", "Ga", "Ga", "S", "S", "Ga", "Ga", "S", "S", "Ga", "Ga", "S", "S", "Ga", "Ga", "S", "S", "Ga", "Ga", "S", "S", "Ga", "Ga", "S", "S", "Ga", "Ga", "S"], "cell": [[13.020176, 0.0, 0.0], [-6.510087, 11.275804, 0.0], [0.0, 0.0, 25.202937]], "positions": [[-1.088525, 9.39642, 7.000624], [-3.256127, 9.397221, 8.587674], [-2.173851, 7.51026, 10.165198], [-1.085739, 5.636138, 7.0], [9.763657, 5.637003, 8.583118], [10.853112, 3.753744, 10.16876], [2.170387, 7.519822, 7.000065], [-0.000802, 7.517717, 8.581813], [1.088637, 5.637945, 10.155925], [5.426219, 9.398403, 7.00263], [3.255107, 9.397829, 8.584696], [4.339128, 7.523828, 10.167021], [2.171704, 3.755832, 7.00092], [-5.7e-05, 3.756387, 8.583629], [1.090479, 1.877721, 10.173247], [5.427963, 5.63892, 7.001325], [3.258372, 5.637999, 8.581022], [4.344272, 3.763403, 10.170623], [-4.342573, 7.518435, 7.001836], [6.510935, 7.517717, 8.587548], [7.596825, 5.637444, 10.175168], [2.17001, -0.000907, 7.003079], [-2.6e-05, -0.000398, 8.592032], [7.593572, 9.396938, 10.178716], [5.424802, 1.879855, 7.001405], [3.25553, 1.879083, 8.586608], [4.338277, -0.001599, 10.174509], [8.679031, 3.75688, 7.001476], [6.511206, 3.758614, 8.585982], [7.59272, 1.878486, 10.175703], [8.680949, 0.001783, 7.001101], [6.508142, 0.002158, 8.58321], [1.077814, 9.398872, 10.162561], [-1.084296, 1.877598, 7.002032], [9.764588, 1.878718, 8.586167], [10.849586, 0.001824, 10.175657], [9.32386, 1.327668, 18.199691], [10.824472, 2.774401, 17.137181], [10.823915, 2.771918, 14.698959], [9.324904, 1.327073, 13.633951], [6.821536, 3.929533, 18.20155], [8.322762, 5.372855, 17.136352], [8.319142, 5.372262, 14.697285], [6.817273, 3.927427, 13.631748], [5.819596, 0.461017, 18.202855], [7.320072, 1.906554, 17.138564], [7.321719, 1.90447, 14.697573], [5.822113, 0.45972, 13.634913], [4.31749, 6.529734, 18.200603], [5.820501, 7.974664, 17.137837], [5.820405, 7.976832, 14.698452], [4.3151, 6.524322, 13.643341], [3.315737, 3.060012, 18.199446], [4.817129, 4.505474, 17.138538], [4.816429, 4.504, 14.700355], [3.310423, 3.059004, 13.639583], [-4.199495, 10.866135, 18.198808], [3.815984, 1.034774, 17.139553], [3.816298, 1.035951, 14.698565], [-4.197025, 10.872249, 13.630127], [1.813063, 9.132064, 18.200588], [3.314617, 10.579899, 17.13888], [3.32171, 10.581048, 14.699842], [1.820512, 9.129753, 13.649535], [0.811192, 5.662403, 18.198918], [2.31399, 7.108143, 17.140134], [2.315222, 7.107258, 14.706234], [0.806206, 5.663308, 13.658617], [-0.192792, 2.19379, 18.198595], [1.312159, 3.6374, 17.137889], [1.309335, 3.634965, 14.70192], [-0.197976, 2.194706, 13.6373], [5.318506, 9.99812, 18.198774], [0.308297, 0.170507, 17.135267], [0.311081, 0.170755, 14.694825], [5.319281, 9.997214, 13.632284], [-1.693215, 8.267396, 18.202937], [-0.18959, 9.713325, 17.143002], [-0.186974, 9.715595, 14.704647], [-1.687145, 8.272303, 13.645334], [-2.695248, 4.797003, 18.202094], [-1.193454, 6.243369, 17.141051], [-1.200067, 6.244064, 14.704874], [-2.697656, 4.800273, 13.638997], [7.823323, 7.395704, 18.200054], [-3.695717, 8.842176, 17.138555], [-3.698729, 8.846031, 14.697212], [7.822495, 7.398855, 13.633997]]}}, "run_times": ["r²SCAN+rVV10 relaxation of a free sheet in VASP, on 8×8 k-points (3 atoms): 303 s on 16 vCPUs (Intel Xeon).", "r²SCAN and HSE06 bands of a free sheet in VASP, on 12×12 k-points (3 atoms): 206 s on 16 vCPUs (AMD EPYC).", "r²SCAN bands of a free sheet with spin–orbit coupling in VASP, on 24×24 k-points (3 atoms): 168 s on 16 vCPUs (AMD EPYC).", "r²SCAN+rVV10 relaxation of a free sheet in VASP, on 9×9 k-points (4 atoms): 364 s on 16 vCPUs (AMD EPYC).", "r²SCAN and HSE06 bands of a free sheet in VASP, on 18×18 k-points (4 atoms): 616 s on 16 vCPUs (AMD EPYC).", "r²SCAN bands of a free sheet with spin–orbit coupling in VASP, on 36×36 k-points (4 atoms): 1,015 s on 16 vCPUs (AMD EPYC).", "r²SCAN+rVV10 search for the stack's spacing in VASP, on 2×2 k-points (88 atoms): 5,549 s on 60 vCPUs (AMD EPYC).", "r²SCAN+rVV10 relaxation of the stack in VASP, on 2×2 k-points (88 atoms): 2,686 s on 60 vCPUs (AMD EPYC).", "r²SCAN+rVV10 energy and dipole of the stack in VASP, on 2×2 k-points (88 atoms): 1,259 s on 60 vCPUs (AMD EPYC).", "r²SCAN+rVV10 energy and dipole of the stack's lower sheet in VASP, on 2×2 k-points (36 atoms): 412 s on 60 vCPUs (AMD EPYC).", "r²SCAN+rVV10 energy and dipole of the stack's upper sheet in VASP, on 2×2 k-points (52 atoms): 933 s on 60 vCPUs (Intel Xeon)."]}